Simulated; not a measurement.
{"formula": "Ca2PtZn5", "space_group": "Cmcm", "property": "relaxed structure and formation energy", "method": {"name": "r²SCAN", "program": "our DFT code", "known_error": "On alloys and other crystals with few anions or none in our tests, it missed measured formation enthalpies by 0.05 eV per atom and volumes by 1.5% on average. Its competing phases and elements may have used any of our builds. Put on one zero, their energies agreed within 0.13 meV per atom in nine of ten, but about one magnetic run in fifty ended in another state."}, "notes": ["A learned potential took the relaxation's first steps, and DFT finished it. No distortion of lower symmetry was looked for, except any that an order of spins or orbitals brings, so the crystal may be unstable against one.", "The values with spin–orbit coupling rest on a further run, with no atom moved. All the others leave it out. In our tests on six compounds, our DFT code and VASP differed by 0.01 eV per atom on average in the coupling's effect on the formation energy.", "The hull is built from a list of measured and predicted phases of these elements, in the same method. Most of those were relaxed by a learned potential and then loosely by DFT, which in a few left the potential's cell as it was.", "In our tests the cohesive energies of 22 transition metals missed by 0.4 eV per atom on average, and a compound carries its elements' errors in proportion.", "The states at the Fermi level are averaged over about 0.1 eV.", "A label such as Ca1 counts that element's sites, in the structure's order.", "The formation energy is relative to fcc Ca, fcc Pt and hcp Zn.", "Our list of phases has no other structure of this formula, so none was compared."], "values": {"formation_energy_eV_per_atom": -0.434, "energy_above_hull_meV_per_atom": 61, "cohesive_energy_eV_per_atom": 2.58, "band_gap_eV": 0.0, "states_at_fermi_level_per_eV_per_atom": 0.43, "unenhanced_sommerfeld_coefficient_mJ_per_K2_per_mol_of_atoms": 1.02, "density_g_per_cm3": 6.53, "volume_Å3_per_atom": 19.13, "magnetic_order": "none", "formation_energy_with_spin_orbit_eV_per_atom": -0.422, "band_gap_with_spin_orbit_eV": 0.0, "states_at_fermi_level_with_spin_orbit_per_eV_per_atom": 0.44, "dimensions_of_bonding": 3, "is_polar": false, "nearest_neighbours_Å": {"Zn–Zn": 2.48, "Pt–Zn": 2.53, "Ca–Pt": 3.02, "Ca–Zn": 3.04}, "neighbours": {"Ca1": "10 Zn (2 at 3.15, 4 at 3.25 and 4 at 3.50 Å) and 4 Pt at 3.24 Å", "Ca2": "2 Pt at 3.02 Å and 13 Zn at 3.04 to 3.46 Å", "Pt": "3 Zn (1 at 2.53 and 2 at 2.55 Å) and 6 Ca (2 at 3.02 and 4 at 3.24 Å)", "Zn1": "1 Pt at 2.53 Å, 6 Zn (2 at 2.54 and 4 at 2.84 Å) and 5 Ca (1 at 3.29 and 4 at 3.50 Å)", "Zn2": "6 Zn at 2.48 to 2.84 Å and 4 Ca (2 at 3.14, 1 at 3.15 and 1 at 3.22 Å)", "Zn3": "4 Zn (2 at 2.52, 1 at 2.54 and 1 at 2.66 Å), 1 Pt at 2.55 Å and 5 Ca (2 at 3.04, 2 at 3.25 and 1 at 3.46 Å)"}, "shortest_distances_of_other_pairs_Å": {"Ca–Ca": 3.77}, "lowest_mixture_of_other_formulas": [{"formula": "CaZn5", "space_group": "P6/mmm", "share_of_atoms": 0.5, "formation_energy_eV_per_atom": -0.263, "structure_is_from": "the Materials Project"}, {"formula": "Ca2PtZn3", "space_group": "P6_3/mmc", "share_of_atoms": 0.25, "formation_energy_eV_per_atom": -0.592, "structure_is_by_analogy": true}, {"formula": "CaPtZn", "space_group": "Pnma", "share_of_atoms": 0.25, "formation_energy_eV_per_atom": -0.862, "structure_is_by_analogy": true}], "energy_above_that_mixture_meV_per_atom": 61}, "structure": {"cell": {"a": 4.317, "b": 15.892, "c": 8.925}, "sites": [["Ca", "4a", 0, 0, 0], ["Ca", "4c", 0, 0.1914, 0.25], ["Pt", "4c", 0, 0.5581, 0.25], ["Zn", "4c", 0, 0.3986, 0.25], ["Zn", "8f", 0, 0.188, 0.6109], ["Zn", "8f", 0, 0.3476, 0.5196]], "relaxed_in": "r²SCAN", "before_relaxation": {"source": "a calculated one from the Alexandria database", "space_group": "Cmcm", "cell": {"a": 4.25, "b": 16.295, "c": 9.181}, "sites": [["Ca", "4a", 0, 0, 0], ["Ca", "4c", 0, 0.1879, 0.25], ["Pt", "4c", 0, 0.5559, 0.25], ["Zn", "4c", 0, 0.3986, 0.25], ["Zn", "8f", 0, 0.1915, 0.6109], ["Zn", "8f", 0, 0.3517, 0.5227]]}}, "notes_on_the_results": {"notes": ["No lower state came from starting with parallel spins."]}, "run_times": {"relaxation_and_ground_state": ["The learned potential PET-MAD, first guess at the structure, which DFT may not use (16 atoms): 8 s on 4 vCPUs (AMD EPYC).", "Our DFT code, r²SCAN single point, 2 runs (16 atoms): 18 s (120 k-points, light settings) and 34 s (48 k-points, spin-polarised) on 4 vCPUs (Intel Xeon).", "Our DFT code, r²SCAN single point, 3 runs (16 atoms): from 9 s (120 k-points, spin-polarised, light settings) to 28 s (288 k-points) on 16 vCPUs, summing to 52 s.", "Our DFT code, r²SCAN relaxation, 2 runs (16 atoms): 29 s (144 k-points, 5 steps) and 33 s (288 k-points, 4 steps) on 16 vCPUs (Intel Xeon).", "Our DFT code, r²SCAN single point with band energies (16 atoms, 160 k-points, bands at 166 k-points): 20 s on 16 vCPUs (AMD EPYC).", "Our DFT code, r²SCAN single point with density of states (16 atoms, 80 k-points, 640-point k-mesh for the density of states): 23 s on 16 vCPUs (Intel Xeon).", "Our DFT code, r²SCAN+SOC single point with density of states (16 atoms, 80 k-points, 640-point k-mesh for the density of states): 1.8 min on 16 vCPUs (Intel Xeon).", "Together these used 75 vCPU-minutes."]}}